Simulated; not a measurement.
{"formula": "Sr2PdZn3Ga4", "space_group": "P-4m2", "property": "surface energy and work function", "of": {"face": "(1 0 0)", "terminations": ["SrPdZnGa2, with SrZn2Ga2 at 2.18 Å beneath it as cut", "SrZn2Ga2, with SrPdZnGa2 at 2.18 Å beneath it as cut"]}, "method": {"name": "r²SCAN on a slab", "program": "dft", "known_error": "In our r²SCAN tests, work functions were 0.2 eV too low on average and up to 0.7 (37 faces of 16 crystals), and five elements' mean surface energies within 21% of measurement; compounds' are untested."}, "notes": ["The surface stress is rough: in our test on one face of a metal, it went from 0.8 to 1.9 N/m with the mesh and the thickness.", "The cut breaks 13.0 Sr–Ga (3.36 to 3.45 Å), 10.8 Sr–Zn (3.33 to 3.40 Å), 6.5 Zn–Ga (2.54 to 2.61 Å), 4.3 Ga–Ga (3.09 Å), 4.3 Pd–Zn (3.09 Å), 2.2 Pd–Ga (2.54 Å) and 2.2 Sr–Pd (3.40 Å) bonds per nm², for the two new faces together.", "The slab's two sides differ, so its energy and stress are their means, and any pair of numbers is in the order of the terminations.", "The slab is bare and stoichiometric. A learned potential (PET-OMat) chose its cut and starting positions, from which r²SCAN relaxed it, with its middle held. A reconstruction may have been missed, and no other thickness was tried."], "values": {"mean_surface_energy_J_per_m2": 0.93, "work_function_eV": [3.75, 3.75], "mean_tensile_surface_stress_averaged_over_directions_N_per_m": 1.2, "outer_atoms_move_out_from_slab_middle_A": [{"Sr": 0.06, "Pd": -0.28, "Zn": 0.09, "Ga": {"least": 0.03, "greatest": 0.2}}, {"Sr": 0.05, "Zn": {"least": -0.14, "greatest": 0.01}, "Ga": 0.03}]}, "structure": {"cell": {"a": 4.367, "c": 10.578}, "sites": [["Sr", "2g", 0, 0.5, 0.247], ["Pd", "1a", 0, 0, 0], ["Zn", "1b", 0.5, 0.5, 0], ["Zn", "2g", 0, 0.5, 0.6345], ["Ga", "1c", 0.5, 0.5, 0.5], ["Ga", "1d", 0, 0, 0.5], ["Ga", "2g", 0, 0.5, 0.8778]], "relaxed_in": "r²SCAN", "starting_structure": "a calculated one from the Alexandria database", "slab": {"atoms": 30, "thickness_A": 13.1, "surface_cell": {"a": 4.37, "b": 10.58, "gamma": 90.0}}}, "ground_state": {"method": "r²SCAN", "program": "dft", "energy_above_hull_meV_per_atom": 41, "magnetic_order": "none"}, "run_times": {"this_property": ["The learned potential PET-OMat, first guess at the structure, which DFT may not use (10 atoms): 12 s on 4 vCPUs (AMD EPYC).", "The learned potential PET-OMat, screening and relaxations of candidate slabs, 3 runs (at most 112 atoms): from 30 s (1 face) to 4.5 min (13 faces) on 16 vCPUs (Intel Xeon), summing to 5.8 min.", "r²SCAN relaxation in a fixed cell, 4 runs (cell with vacuum): from 59 s (20 atoms, 81 k-points, 5 steps) to 2.7 min (40 atoms, 18 k-points, 7 steps) on 16 vCPUs (Intel Xeon), summing to 7.0 min.", "r²SCAN single point, 7 runs: from 22 s (10 atoms, 1,183 k-points) to 2.3 min (40 atoms, 45 k-points, cell with vacuum) on 16 vCPUs (Intel Xeon), summing to 8.8 min.", "Together these used 5.8 vCPU-hours.", "These runs were for 4 cuts of its faces together."]}}